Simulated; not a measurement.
{"formula": "PmInSnBr6", "space_group": "P-31c", "property": "refractive index and optical absorption", "method": {"name": "r²SCAN+rVV10 by independent particles, moved to HSE06's gap, without excitons, local fields, phonons or spin–orbit coupling", "program": "our DFT code", "known_error": "We have no test with 4f electrons held in the core, and in our tests on 54 other crystals with direct gaps over 1.2 eV, it missed the refractive index measured below the gap by 3% on average."}, "notes": ["The 4f electrons of Pm are held in the core, so every transition from or to them is missing, and the real crystal can absorb light below these onsets.", "The onsets share the error of HSE06's gap. In our tests on six semiconductors with 4f electrons in the core, HSE06's gap was narrower than the measured one, mostly an edge of absorption, by 0.35 eV on average and by up to 0.6.", "The remaining notes are on the crystal's structure and ground state.", "Pm is calculated as trivalent, with its 4f electrons held in the core, so their moment and levels are left out. Its PAW file is pslibrary's, regenerated with an added f projector that was set by agreement with VASP.", "The gap in r²SCAN+rVV10 is usually too narrow, but the 4f levels that are left out, above all Pr's and Tb's, can really lie inside a wide gap, and make the real one narrower still.", "The ground state's values with spin–orbit coupling are our DFT code's without it, plus the changes that VASP finds in r²SCAN, since our DFT code can't add it with our PAW files that hold 4f electrons in the core."], "caution": "Some of these results are doubtful; see the notes after them.", "values": {"refractive_index_at_long_wavelengths": 2.1, "electronic_permittivity": 4.42, "refractive_index_at_589_nm": 2.23, "refractive_index_at_589_nm_by_polarisation": {"across c": 2.25, "along c": 2.18}, "birefringence_at_long_wavelengths": 0.052, "birefringence_at_589_nm": 0.063, "abbe_number": 12, "onset_of_direct_absorption_at_1_per_μm_eV": 3.48, "onset_above_band_gap_eV": 0.18, "onset_of_direct_absorption_at_10_per_μm_eV": 3.75, "direct_absorption_at_589_nm_per_μm": 0, "efficiency_of_an_ideal_solar_cell_0.5_μm_thick_by_direct_absorption_percent": 1.3}, "structure": {"cell": {"a": 7.546, "c": 13.448}, "sites": [["Pm", "2c", "1/3", "2/3", 0.25], ["In", "2b", 0, 0, 0], ["Sn", "2d", "2/3", "1/3", 0.25], ["Br", "12i", 0.0089, 0.3689, 0.1271]], "relaxed_in": "r²SCAN+rVV10", "starting_structure": "a calculated one from the Alexandria database"}, "ground_state": {"method": "r²SCAN+rVV10", "program": "our DFT code", "energy_above_hull_meV_per_atom": 61, "magnetic_order_without_4f_moments": "none"}, "notes_on_the_results": {"notes": ["Every transition is moved up by 0.44 eV, which makes the least direct gap 3.42 eV, as in HSE06. The band gap in HSE06 is 3.30 eV, and without phonons nothing is absorbed between the two.", "The transition across r²SCAN+rVV10's least direct gap, at Γ, is allowed: its Kane energy 2|p|²/m is 1.49 eV, as a mean over polarisations (0.00 across c and 4.5 along c).", "Some polarisation reaches 1 per μm at 3.42 eV, and at 3.61 eV all of them do, a spread of 0.19 eV. By axis, it is first reached at 3.61 eV across c and 3.42 eV along c.", "Up to 10 eV, the mean ε₂, smoothed by 0.1 eV, has peaks of 8.8 at 4.3 eV, 7.7 at 5.9 eV and 3.5 at 8.4 eV.", "Spin–orbit coupling, which is left out, narrows the least direct gap by an estimated 0.14 eV, and may move the onsets by as much."]}, "run_times": {"this_property": ["Our DFT code, HSE06 single point with band energies (18 atoms, 18 k-points, bands at 3 k-points): 97 s on 32 vCPUs (Intel Xeon).", "Our DFT code, r²SCAN+rVV10 single point with independent-particle optics (18 atoms, 48 k-points, 202 bands, k·p interpolation between the k-points): 3.2 min on 4 vCPUs (Intel Xeon).", "Our DFT code, r²SCAN+rVV10 single point with independent-particle optics (18 atoms, 48 k-points, 1 k-point for the optics, 55 empty bands): 85 s on 4 vCPUs (Intel Xeon).", "Together these used 70 vCPU-minutes."]}}